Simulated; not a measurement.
{"formula": "Mg5Cu6Al", "space_group": "Immm", "property": "electric field gradients and quadrupole couplings", "method": {"name": "r²SCAN", "program": "dft", "known_error": "In our tests on 74 crystals, 83 quadrupole couplings of various elements lay typically 10% from the measured ones, and within 25% four times in five, though small ones can be far off."}, "caution": "Some of these results are doubtful; see the notes after them.", "structure": {"cell": {"a": 4.35, "b": 6.213, "c": 13.098}, "sites": [["Mg", "2a", 0, 0, 0], ["Mg", "4i", 0, 0, 0.3248], ["Mg", "4j", 0.5, 0, 0.1639], ["Cu", "4h", 0, 0.2229, 0.5], ["Cu", "8l", 0, 0.2653, 0.158], ["Al", "2d", 0.5, 0, 0.5]], "relaxed_in": "r²SCAN", "starting_structure": "a calculated one from the Alexandria database"}, "values": {"sites": null}, "ground_state": {"method": "r²SCAN", "program": "dft", "energy_above_hull_meV_per_atom": 62, "magnetic_order": "none"}, "notes_on_the_results": {"notes": ["The gradients are for atoms at rest. Vzz is the tensor's principal value of largest size, in 10²¹ V/m², and η its asymmetry. C_Q is the size of eQVzz/h, for ⁶³Cu, which has spin 3/2 and Q = −220 mb (Stone, IAEA, INDC(NDS)-0833, 2021). A site's number counts its element's sites in the structure's order. None is given as a value, since a gradient at Cu didn't settle.", "The gradient at Cu1 didn't settle, since its Vzz of about −0.31 changes by 0.13 on a coarser mesh of k-points.", "At Cu2, Vzz = −0.41 at 64° to its shortest bond (to Al) and η = 0.31, so ⁶³Cu has C_Q = 2.19 MHz and its NQR line at 1.11 MHz. A coarser mesh of k-points changes it by 25%.", "By Löwdin's projections, Cu2's d orbitals hold 9.84 electrons, and dxy + dx²−y² − (dxz + dyz)/2 − dz² is 0.00, with z along the axis of Vzz. These counts move charge from anions to cations, so they compare only between sites with like neighbours, and to about 0.03 electron. A positive imbalance makes Vzz more positive, but uneven p orbitals, which aren't counted, often outweigh it.", "Vzz at other sites: Mg1 −0.40, Mg2 +0.24, Mg3 −0.10 (with η = 0.86, so of unsure sign), Al +0.27.", "At another element's site that isn't called unsure, a coarser mesh of k-points may change the gradient by up to a quarter, or by 0.04 × 10²¹ V/m² where it is small."]}, "run_times": {"this_property": ["r²SCAN single point with electric field gradients (12 atoms, 1,080 k-points): 27 s on 16 vCPUs (Intel Xeon).", "r²SCAN single point with electric field gradients (12 atoms, 480 k-points): 21 s on 4 vCPUs (Intel Xeon).", "r²SCAN single point (12 atoms, 480 k-points): 34 s on 4 vCPUs (Intel Xeon).", "Together these used 11 vCPU-minutes."]}}